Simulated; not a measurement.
{"formula": "SrCaCuAl", "space_group": "R3m", "property": "Bader charges", "method": {"name": "r²SCAN+rVV10, with Bader's analysis of the density", "program": "our DFT code", "known_error": "In our tests on over 100 crystals, our DFT code's and VASP's mean charges of an element differed by 0.01 e in the median, and by about 0.3 e at most, in perchlorates, where our DFT code's match a calculation with all the electrons."}, "notes": ["A Bader charge is not an oxidation state: in a salt it's usually smaller, and in an alloy it also counts how the atoms share the space.", "Our own script averages the atoms' charges, and gives any maximum of the density on a bond between two like atoms of a non-metal or metalloid to those atoms."], "caution": "Some of these results are doubtful; see the notes after them.", "structure": {"cell": {"a": 4.339, "c": 22.881}, "sites": [["Sr", "3a", 0, 0, 0], ["Ca", "3a", 0, 0, 0.1757], ["Cu", "3a", 0, 0, 0.4276], ["Al", "3a", 0, 0, 0.7606]], "relaxed_in": "r²SCAN+rVV10", "starting_structure": "a calculated one from the Alexandria database"}, "values": {"mean_charges_e": null}, "ground_state": {"method": "r²SCAN+rVV10", "program": "our DFT code", "energy_above_hull_meV_per_atom": 80, "magnetic_order": "ferromagnetic", "kind_of_order_is_decided_in_this_method": false}, "notes_on_the_results": {"notes": ["A run for this analysis departs from the ground state's: a moment differs by 0.27 μB. So one of the two isn't converged, or they are in different states. For that reason its figures, which follow, don't count as the crystal's values.", "Bader charges, in e, as each element's mean: Sr +1.11, Ca +0.97, Cu −1.86 and Al −0.23.", "The atoms' regions have mean volumes, in Å³, of: Sr 29.9, Ca 29.5, Cu 33.1 and Al 31.9.", "The remaining notes are on the crystal's structure and ground state.", "The magnetic order is undecided, since no order with opposed spins was tried. DFT often gives a metal weak moments that the real one lacks, so this one's may not be real."]}, "run_times": {"this_property": ["Our DFT code, r²SCAN+rVV10 single point with Bader charges (4 atoms, 2,025 k-points, spin-polarised): 2.8 min on 16 vCPUs (Intel Xeon)."]}}